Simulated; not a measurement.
{"formula": "Ti2MoTe6", "space_group": "C2/m", "property": "relaxed structure and formation energy", "method": {"name": "r²SCAN+rVV10", "program": "dft", "known_error": "On layered crystals in our tests, it missed measured formation enthalpies by 0.08 eV per atom and volumes by 1.9% on average. Its competing phases and elements may have used any of our builds. Put on one zero, their energies agreed within 0.13 meV per atom in nine of ten, but about one magnetic run in fifty ended in another state."}, "notes": ["A learned potential took the relaxation's first steps, and DFT finished it. No distortion of lower symmetry was looked for, except any that an order of spins or orbitals brings, so the crystal may be unstable against one.", "The values with spin–orbit coupling rest on a further run, with no atom moved and the spins started along c. All the others leave it out.", "The hull is built from a list of measured and predicted phases of these elements, in the same method. Most of those were relaxed by a learned potential and then loosely by DFT, which in a few left the potential's cell as it was.", "In our tests the cohesive energies of 22 transition metals missed by 0.4 eV per atom on average, and a compound carries its elements' errors in proportion.", "The states at the Fermi level are averaged over about 0.1 eV.", "A label such as Te1 counts that element's sites, in the structure's order.", "The formation energy is relative to ω-Ti (lower in r²SCAN+rVV10 than its usual form), bcc Mo and trigonal Te.", "Our list of phases has no other structure of this formula, so none was compared.", "r²SCAN+rVV10 can give a metal moments that are too large, or that the real one lacks, and can choose the wrong order."], "caution": "Some of these results are doubtful; see the notes after them.", "values": {"formation_energy_eV_per_atom": -0.591, "energy_above_hull_meV_per_atom": 65, "cohesive_energy_eV_per_atom": 4.02, "band_gap_eV": 0.0, "states_at_fermi_level_per_eV_per_atom": 0.35, "unenhanced_sommerfeld_coefficient_mJ_per_K2_per_mol_of_atoms": 0.83, "density_g_per_cm3": 6.36, "volume_Å3_per_atom": 27.76, "magnetic_order": "antiferromagnetic", "kind_of_order_is_decided_in_this_method": true, "net_moment_μB_per_formula_unit": 0.0, "formation_energy_with_spin_orbit_eV_per_atom": -0.588, "band_gap_with_spin_orbit_eV": 0.0, "states_at_fermi_level_with_spin_orbit_per_eV_per_atom": 0.36, "dimensions_of_bonding": 2, "is_polar": false, "nearest_neighbours_Å": {"Ti–Te": 2.71, "Mo–Te": 2.78}, "neighbours": {"Ti": "6 Te at 2.71 to 2.81 Å [TiTe₆ octahedron, angles 84 to 99°]", "Mo": "6 Te at 2.78 Å [MoTe₆ octahedron, angles 83 to 97°]", "Te1": "2 Ti at 2.75 Å and 1 Mo at 2.78 Å", "Te2": "3 Ti (2 at 2.77 and 1 at 2.81 Å)", "Te3": "1 Ti at 2.71 Å and 2 Mo at 2.78 Å"}, "shortest_distances_of_other_pairs_Å": {"Ti–Mo": 3.62, "Ti–Ti": 3.72, "Mo–Mo": 3.72}, "lowest_mixture_of_other_formulas": [{"formula": "TiTe2", "space_group": "P-3m1", "share_of_atoms": 0.667, "formation_energy_eV_per_atom": -0.83, "structure_is_from": "the Materials Project"}, {"formula": "MoTe2", "space_group": "P6_3/mmc", "share_of_atoms": 0.333, "formation_energy_eV_per_atom": -0.306, "structure_is_from": "the Materials Project"}], "energy_above_that_mixture_meV_per_atom": 65}, "structure": {"cell": {"a": 17.606, "b": 3.722, "c": 8.179, "beta": 111.22}, "sites": [["Ti", "4i", 0.3386, 0, 0.6759], ["Mo", "2a", 0, 0, 0], ["Te", "4i", 0.1674, 0, 0.0817], ["Te", "4i", 0.1681, 0, 0.5794], ["Te", "4i", 0.4984, 0, 0.2519]], "relaxed_in": "r²SCAN+rVV10", "before_relaxation": {"source": "a calculated one from the Alexandria database", "space_group": "C2/m", "cell": {"a": 17.995, "b": 3.644, "c": 8.437, "beta": 113.76}, "sites": [["Ti", "4i", 0.3398, 0, 0.6808], ["Mo", "2a", 0, 0, 0], ["Te", "4i", 0.1656, 0, 0.0803], ["Te", "4i", 0.1683, 0, 0.5738], ["Te", "4i", 0.4986, 0, 0.2466]]}}, "notes_on_the_results": {"notes": ["Through its 6 Te, Ti shares edges with 4 Ti and 2 Mo. Through its 6 Te, Mo shares edges with 4 Ti and 2 Mo.", "The strongest bonds, judged by their lengths, form layers, and the shortest contact between those is Te–Te at 4.04 Å.", "In its magnetic order, a distortion strains the crystal by up to 0.4%, which is averaged out in the structure that is given."]}, "run_times": {"relaxation_and_ground_state": ["The learned potential PET-MAD, first guess at the structure, which DFT may not use (9 atoms): 13 s on 4 vCPUs (AMD EPYC).", "r²SCAN+rVV10 single point, 2 runs (9 atoms): 19 s (36 k-points, spin-polarised) and 20 s (160 k-points, light settings) on 4 vCPUs (AMD EPYC).", "r²SCAN+rVV10 single point, 15 runs (spin-polarised, light settings): from 7 s (9 atoms, 160 k-points) to 92 s (36 atoms, 60 k-points) on 16 vCPUs (AMD EPYC), summing to 7.3 min.", "r²SCAN+rVV10 relaxation, 4 runs (spin-polarised): from 26 s (9 atoms, 160 k-points, 7 steps) to 1.7 min (18 atoms, 180 k-points, 5 steps) on 16 vCPUs (AMD EPYC), summing to 4.1 min.", "r²SCAN+rVV10 single point with band energies (18 atoms, 180 k-points, bands at 250 k-points, spin-polarised): 2.6 min on 16 vCPUs (AMD EPYC).", "r²SCAN+rVV10 single point with density of states (18 atoms, 36 k-points, 288-point k-mesh for the density of states, spin-polarised): 48 s on 16 vCPUs (AMD EPYC).", "r²SCAN+rVV10+SOC single point with density of states (18 atoms, 36 k-points, 288-point k-mesh for the density of states): 2.8 min on 16 vCPUs (AMD EPYC).", "Together these used 4.8 vCPU-hours."]}}